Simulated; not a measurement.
{"formula": "BaSrCa2Se4", "space_group": "P2/m", "property": "spin–orbit splittings at the band edges", "method": {"name": "r²SCAN with spin–orbit coupling", "program": "dft", "known_error": "In our tests on 11 semiconductors with no atom heavier than tellurium, r²SCAN's split-off energies were typically 5% under the measured ones (in Carrier and Wei, arXiv:cond-mat/0403409), while its gaps are usually too narrow, and its spin splittings have had only one test against measurement (Sakano et al., arXiv:1205.3005)."}, "notes": ["The bands, and so the gap, were made self-consistent with spin–orbit coupling, with no atom moved.", "The crystal has an inversion, which with time reversal keeps every level twofold, so no band's spins are split.", "Coordinates of k are in the reciprocal axes of the conventional cell.", "The remaining notes are on the crystal's structure and ground state.", "The gap in r²SCAN+rVV10 is typically 20 to 30% too narrow, by our tests."], "values": {"r²SCAN_gap_without_the_coupling_eV": 2.36, "r²SCAN_gap_with_the_coupling_eV": 2.25, "valence_top_at": "Γ", "conduction_bottom_at": "zone-boundary point k = (0.5, 0.5, −0.5)", "valence_split_off_energy_eV": 0.4, "valence_spin_splitting_meV": 0, "valence_spin_splitting_coefficient_α_eV_Å": 0, "conduction_spin_splitting_meV": 0, "conduction_spin_splitting_coefficient_α_eV_Å": 0}, "structure": {"cell": {"a": 7.554, "b": 4.358, "c": 7.575, "beta": 109.39}, "sites": [["Ba", "1a", 0, 0, 0], ["Sr", "1e", 0.5, 0.5, 0], ["Ca", "1f", 0, 0.5, 0.5], ["Ca", "1g", 0.5, 0, 0.5], ["Se", "2m", 0.2505, 0, 0.7324], ["Se", "2n", 0.264, 0.5, 0.2727]], "relaxed_in": "r²SCAN+rVV10", "starting_structure": "a calculated one from the Alexandria database"}, "ground_state": {"method": "r²SCAN+rVV10", "program": "dft", "energy_above_hull_meV_per_atom": 34, "magnetic_order": "none"}, "notes_on_the_results": {"notes": ["Without the coupling, the valence edge at Γ has three levels within 57 meV. With it, the second pair of levels there lies 39 meV lower than the first, and the third 423 meV lower. That fits one threefold level which the crystal field has split, with a split-off energy of 401 meV, though the levels' orbitals weren't examined.", "Without the coupling, the conduction edge isn't a threefold level that lies clear of the other bands, so it gets no split-off energy."]}, "run_times": {"this_property": ["r²SCAN single point, 2 runs (8 atoms): 10 s (48 k-points) and 16 s (168 k-points) on 4 vCPUs (AMD EPYC).", "r²SCAN single point with band energies, 2 runs (8 atoms, 48 k-points): 16 s (bands at 20 k-points) and 29 s (bands at 108 k-points) on 4 vCPUs (AMD EPYC).", "r²SCAN+SOC single point with band energies (8 atoms, 48 k-points, with a search for the band edges over many further k-points): 22 s on 16 vCPUs (AMD EPYC).", "Together these used 11 vCPU-minutes."]}}